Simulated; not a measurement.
{"material": "amorphous SiO₂/largely crystalline HfO₂ with an oxide layer of 50% V and 50% Zr", "family": "dipole layers between amorphous silica and largely crystalline hafnia", "design": {"dopant": "V", "codopant": "Zr", "share": 50}, "added_cations_1e14_per_cm2": {"V": 3.63, "Zr": 3.63}, "method": "Learned potentials made this structure. NEP89 quenched the two films, and PET-MAD relaxed them, and then, with every mass set to 25 u, melted the middle of the stack at 5000 K, held it at 3200 K for 4.5 ps, cooled it to 1400 K in 9 ps and then to 100 K, and relaxed it. r²SCAN at 500 eV (PAW, Γ point, dipole correction) then relaxed it for up to 12 steps, towards 0.12 eV/Å. Atoms tagged 0 stayed where the potentials put them, and those tagged 2 moved as one body. The undoped stacks' and crystalline oxides' values were calculated beforehand in the DFT code, with the same PAW files. A threshold shift is the vacuum step of a blank, which is the same stack with a layer of HfO₂, less this stack's.", "check_against_measurements": "This method missed its check: for six elements, differences between mean shifts were 0.32 V off, where 0.25 was allowed and predicting no change gives 0.44. That supports a large change's direction, and not its size. The other quantities are unchecked. No measured shift was compared for V. No measured shift was compared for Zr.", "limits": "There is no silicon channel, gate metal or fixed charge, and the layer was put at the interface by hand. The potentials have no explicit long-range electrostatics. PET-MAD's energies favour large dipoles more than r²SCAN's do, so it probably exaggerates differences between layers. The slab's free faces can set its gap. The melt's height is fixed by an assumed volume for each oxide, which the added thickness mostly repeats.", "note": "This is one small glass. Its step scatters from glass to glass by 0.6 to 1.2 V, depending on the layer, so only the mean of many is a prediction. A state's shares are as the DFT code divides it among the atoms, and another division would give other shares.", "zero_of_the_shifts": "The blank only adds HfO₂ to HfO₂, which should shift nothing, yet its vacuum step lies 0.26 ± 0.05 V from that of the stack with no layer, for an unknown cause. So the zero of these shifts is unsure by about that much, and those from the blank were mostly more negative than the measured ones. This layer's mean shift is negative from the blank and positive from the stack with no layer, so the calculation doesn't show which way it moves a threshold.", "threshold_shift_of_all_cells_V": {"mean": -0.211, "standard_error": 0.069, "cells": 127, "mean_from_the_stack_with_no_layer": 0.052}, "r2SCAN": {"vacuum_step_hafnia_less_silica_eV": 1.021, "slab_gap_eV": 2.249, "highest_filled_state_shares": {"O": 0.95, "Si": 0.0, "Hf": 0.04, "Zr": 0.0, "V": 0.0}, "lowest_empty_state_shares": {"O": 0.27, "Si": 0.01, "Hf": 0.01, "Zr": 0.02, "V": 0.69}, "threshold_shift_V": -2.629, "largest_force_left_eV_per_angstrom": 0.11, "dopants": {"V": {"effective_coordination_number": 3.97, "oxygen_bond_angstrom": 1.732, "share_of_its_oxygens_on_Si": 0.17, "share_of_its_oxygens_on_Hf": 0.61}, "Zr": {"effective_coordination_number": 6.0, "oxygen_bond_angstrom": 2.119, "share_of_its_oxygens_on_Si": 0.18, "share_of_its_oxygens_on_Hf": 0.64}}, "Si_O_Si_bridges": 43, "oxygens_on_one_Si": 9, "O_O_bonds": 0}, "structure_from_the_learned_potentials": {"cell_angstrom": [10.5, 10.5, 30.0], "elements": "O O O Si O Si O Si O O O Si Si O Si O Si O O Si O O O Si Si O O O Si Si O Si O Si O Si O Si O Si O O Si O Si O O O O Si O O O O O O O O O O Si O Si O Si O O O O O Si O Hf Hf O Hf O O O O O O Hf O Hf Hf O Hf O Hf O O O O O Hf Hf Hf O O Hf O Hf O O O O Hf Hf O O O Hf O O O Hf O O Hf O O O Hf O O O O O O Hf O Hf O O O Hf O O Hf O O Hf O O O Zr O V O Zr O Zr O O V V O O O O Zr O O O O O O O V", "tags": "11101001101000111110100100000011100101010110010010110101001111001000111022211212212212111122111211121212112121212212112221222121211121221212122111111111111111111111111111", "positions_angstrom": [[2.943, 5.781, 10.272], [4.011, 1.696, 12.113], [4.33, 0.247, 9.986], [3.048, 6.274, 8.728], [6.084, 6.224, 10.302], [3.704, 4.766, 6.262], [3.866, 1.414, 7.773], [4.404, 0.227, 11.635], [3.406, 9.613, 12.276], [5.513, 8.206, 5.648], [7.014, 4.804, 12.454], [8.765, 9.824, 6.581], [5.03, 0.634, 8.59], [2.208, 0.648, 5.824], [2.764, 8.822, 13.568], [5.943, 10.261, 11.987], [5.665, 7.353, 9.26], [8.294, 9.461, 11.022], [8.667, 1.453, 10.033], [8.962, 6.721, 6.772], [5.731, 10.151, 16.762], [8.94, 5.704, 8.051], [10.147, 10.12, 5.736], [3.584, 6.084, 13.745], [7.987, 1.631, 8.567], [7.657, 6.452, 5.801], [0.04, 3.918, 9.209], [5.44, 9.821, 7.698], [5.764, 9.775, 6.091], [8.961, 4.293, 8.848], [2.765, 2.695, 15.092], [6.799, 9.012, 11.401], [1.188, 1.702, 9.139], [3.611, 1.467, 6.173], [2.461, 5.691, 5.66], [6.536, 7.356, 13.874], [8.666, 0.412, 7.77], [10.015, 2.26, 12.945], [1.766, 6.825, 7.906], [0.752, 0.216, 9.081], [6.324, 6.992, 7.845], [7.872, 4.329, 10.049], [3.574, 4.479, 11.034], [6.371, 1.542, 8.64], [6.106, 6.777, 6.24], [9.283, 0.864, 12.487], [8.414, 3.063, 7.918], [5.112, 5.533, 5.837], [2.635, 7.253, 13.125], [1.471, 6.856, 6.297], [6.172, 8.702, 9.949], [0.08, 10.138, 10.364], [4.819, 0.511, 5.496], [3.507, 4.716, 12.692], [8.879, 8.308, 7.177], [5.106, 4.013, 10.726], [3.632, 4.993, 7.883], [3.628, 3.132, 5.85], [7.549, 6.364, 14.619], [0.296, 2.703, 11.577], [9.162, 0.265, 11.028], [6.976, 7.754, 12.355], [1.202, 9.896, 6.243], [1.726, 8.403, 5.763], [6.567, 4.82, 10.946], [1.096, 9.805, 7.847], [4.09, 7.516, 8.926], [7.354, 10.024, 5.764], [9.072, 3.351, 13.557], [2.505, 3.383, 10.486], [0.986, 3.019, 10.172], [10.402, 6.494, 6.03], [4.061, 9.384, 24.07], [9.318, 9.379, 24.082], [5.208, 0.631, 24.504], [10.134, 4.281, 17.797], [6.796, 5.869, 18.832], [0.282, 2.379, 22.685], [7.794, 1.217, 18.233], [5.534, 5.882, 22.685], [5.204, 4.133, 24.499], [1.761, 7.732, 17.084], [4.057, 5.88, 24.069], [8.064, 2.379, 22.499], [8.303, 9.386, 20.272], [1.399, 0.631, 22.967], [7.106, 4.178, 20.952], [4.211, 2.626, 13.869], [3.165, 5.628, 15.2], [8.191, 5.864, 20.228], [0.285, 9.38, 22.687], [8.059, 5.882, 22.498], [2.058, 2.259, 19.136], [9.2, 3.768, 19.509], [9.698, 6.127, 18.393], [1.394, 7.629, 22.963], [0.476, 7.701, 19.01], [2.905, 6.062, 17.16], [3.488, 8.993, 14.985], [2.768, 0.635, 24.443], [2.535, 2.411, 17.023], [10.461, 7.625, 24.497], [3.011, 9.38, 20.441], [5.204, 7.631, 24.501], [1.62, 0.519, 20.925], [6.774, 0.628, 20.718], [8.022, 0.631, 24.46], [5.531, 7.529, 19.118], [4.059, 2.38, 24.072], [4.081, 1.012, 20.37], [2.807, 5.877, 22.48], [1.873, 9.623, 18.755], [1.395, 4.129, 22.965], [2.813, 9.391, 22.482], [1.831, 6.068, 18.993], [5.539, 9.384, 22.69], [7.865, 2.405, 20.27], [1.839, 0.357, 16.133], [2.764, 4.132, 24.438], [9.316, 2.376, 24.082], [0.279, 5.878, 22.682], [9.371, 7.598, 20.41], [8.019, 7.631, 24.455], [6.649, 4.131, 22.981], [10.461, 4.128, 24.5], [4.12, 3.696, 20.433], [2.812, 2.378, 22.481], [9.855, 9.483, 18.818], [2.765, 7.633, 24.433], [8.91, 3.596, 16.325], [0.458, 0.668, 19.266], [5.833, 3.464, 14.436], [9.313, 5.877, 24.081], [4.367, 5.636, 18.74], [8.018, 4.13, 24.455], [8.068, 9.388, 22.499], [3.078, 5.574, 20.422], [10.465, 0.628, 24.502], [1.53, 7.909, 20.784], [6.654, 0.632, 22.984], [0.1, 1.926, 17.621], [5.538, 2.381, 22.691], [6.649, 7.632, 22.982], [4.072, 7.483, 20.533], [1.737, 4.085, 20.95], [9.354, 0.876, 20.442], [3.304, 9.32, 17.037], [1.22, 9.42, 13.767], [3.05, 2.423, 20.574], [6.88, 7.536, 20.829], [7.53, 4.376, 14.43], [9.775, 10.394, 15.678], [5.68, 0.556, 18.763], [7.437, 1.027, 15.175], [1.503, 4.3, 17.121], [6.134, 10.43, 15.169], [5.598, 4.255, 18.055], [5.088, 6.654, 13.724], [6.471, 4.47, 16.709], [3.862, 0.949, 17.581], [6.889, 9.193, 18.885], [8.79, 1.569, 16.629], [0.558, 1.702, 14.072], [4.385, 7.577, 17.253], [4.438, 9.394, 18.976], [4.112, 3.665, 17.346], [6.498, 8.822, 14.575], [6.127, 2.798, 18.922], [4.866, 0.807, 14.472], [0.717, 0.159, 14.898]]}, "structure_after_r2SCAN": {"cell_angstrom": [10.5, 10.5, 30.0], "elements": "O O O Si O Si O Si O O O Si Si O Si O Si O O Si O O O Si Si O O O Si Si O Si O Si O Si O Si O Si O O Si O Si O O O O Si O O O O O O O O O O Si O Si O Si O O O O O Si O Hf Hf O Hf O O O O O O Hf O Hf Hf O Hf O Hf O O O O O Hf Hf Hf O O Hf O Hf O O O O Hf Hf O O O Hf O O O Hf O O Hf O O O Hf O O O O O O Hf O Hf O O O Hf O O Hf O O Hf O O O Zr O V O Zr O Zr O O V V O O O O Zr O O O O O O O V", "tags": "11101001101000111110100100000011100101010110010010110101001111001000111022211212212212111122111211121212112121212212112221222121211121221212122111111111111111111111111111", "positions_angstrom": [[2.927, 5.772, 10.256], [3.997, 1.68, 12.025], [4.314, 0.2, 9.953], [3.048, 6.274, 8.728], [6.057, 6.204, 10.277], [3.704, 4.766, 6.262], [3.866, 1.414, 7.773], [4.401, 0.201, 11.606], [3.408, 9.574, 12.216], [5.513, 8.206, 5.648], [6.962, 4.818, 12.438], [8.765, 9.824, 6.581], [5.03, 0.634, 8.59], [2.208, 0.648, 5.824], [2.73, 8.822, 13.517], [5.952, 10.258, 11.935], [5.665, 7.351, 9.261], [8.316, 9.478, 10.986], [8.678, 1.459, 10.025], [8.962, 6.721, 6.772], [5.678, 10.076, 16.676], [8.94, 5.704, 8.051], [10.147, 10.12, 5.736], [3.548, 6.082, 13.663], [7.987, 1.631, 8.567], [7.657, 6.452, 5.801], [0.04, 3.918, 9.209], [5.44, 9.821, 7.698], [5.764, 9.775, 6.091], [8.961, 4.293, 8.848], [2.791, 2.658, 14.999], [6.826, 9.013, 11.368], [1.187, 1.707, 9.094], [3.611, 1.467, 6.173], [2.461, 5.691, 5.66], [6.506, 7.308, 13.78], [8.666, 0.412, 7.77], [10.011, 2.29, 12.933], [1.766, 6.825, 7.906], [0.819, 0.204, 9.109], [6.324, 6.992, 7.845], [7.868, 4.335, 10.036], [3.578, 4.458, 10.989], [6.371, 1.542, 8.64], [6.106, 6.777, 6.24], [9.285, 0.884, 12.487], [8.414, 3.063, 7.918], [5.112, 5.533, 5.837], [2.578, 7.253, 13.069], [1.471, 6.856, 6.297], [6.208, 8.697, 9.912], [0.118, 10.174, 10.391], [4.819, 0.511, 5.496], [3.488, 4.698, 12.628], [8.879, 8.308, 7.177], [5.101, 3.994, 10.661], [3.632, 4.993, 7.883], [3.628, 3.132, 5.85], [7.505, 6.353, 14.578], [0.346, 2.66, 11.562], [9.179, 0.282, 11.032], [7.014, 7.736, 12.287], [1.202, 9.896, 6.243], [1.726, 8.403, 5.763], [6.553, 4.808, 10.936], [1.096, 9.805, 7.847], [4.09, 7.516, 8.926], [7.354, 10.024, 5.764], [9.057, 3.419, 13.43], [2.523, 3.368, 10.413], [0.998, 3.008, 10.152], [10.402, 6.494, 6.03], [4.007, 9.344, 23.963], [9.264, 9.339, 23.975], [5.153, 0.591, 24.397], [10.094, 4.216, 17.667], [6.789, 5.818, 18.691], [0.227, 2.339, 22.578], [7.67, 1.213, 18.141], [5.479, 5.843, 22.578], [5.15, 4.094, 24.392], [1.774, 7.694, 16.991], [4.003, 5.84, 23.962], [8.009, 2.339, 22.392], [8.289, 9.328, 20.173], [1.344, 0.591, 22.86], [7.033, 4.138, 20.845], [4.226, 2.61, 13.784], [3.157, 5.615, 15.111], [8.166, 5.78, 20.142], [0.23, 9.341, 22.58], [8.005, 5.842, 22.391], [2.014, 2.208, 18.985], [9.121, 3.826, 19.426], [9.731, 6.089, 18.178], [1.339, 7.59, 22.856], [0.448, 7.637, 18.867], [2.932, 5.985, 17.102], [3.477, 8.981, 14.915], [2.713, 0.596, 24.335], [2.675, 2.494, 16.958], [10.406, 7.585, 24.39], [2.954, 9.346, 20.344], [5.149, 7.591, 24.393], [1.558, 0.492, 20.813], [6.713, 0.637, 20.612], [7.968, 0.591, 24.353], [5.499, 7.523, 19.071], [4.004, 2.34, 23.964], [4.012, 0.982, 20.278], [2.752, 5.837, 22.373], [1.863, 9.621, 18.632], [1.341, 4.089, 22.857], [2.758, 9.352, 22.375], [1.843, 6.021, 18.899], [5.484, 9.344, 22.583], [7.843, 2.373, 20.195], [1.814, 0.372, 16.12], [2.71, 4.092, 24.331], [9.261, 2.336, 23.974], [0.224, 5.838, 22.574], [9.324, 7.507, 20.263], [7.964, 7.592, 24.348], [6.595, 4.092, 22.874], [10.406, 4.088, 24.392], [4.077, 3.646, 20.319], [2.757, 2.339, 22.374], [9.833, 9.429, 18.737], [2.71, 7.593, 24.325], [8.86, 3.543, 16.173], [0.431, 0.63, 19.147], [5.887, 3.357, 14.352], [9.259, 5.837, 23.974], [4.405, 5.648, 18.74], [7.963, 4.09, 24.348], [8.013, 9.349, 22.392], [3.059, 5.534, 20.347], [10.411, 0.588, 24.395], [1.469, 7.884, 20.656], [6.599, 0.592, 22.877], [-0.103, 1.93, 17.614], [5.484, 2.341, 22.584], [6.594, 7.592, 22.875], [4.026, 7.481, 20.464], [1.7, 4.032, 20.824], [9.304, 0.846, 20.305], [3.278, 9.245, 16.973], [1.218, 9.488, 13.705], [2.983, 2.399, 20.468], [6.834, 7.47, 20.717], [7.53, 4.358, 14.456], [9.763, 10.368, 15.643], [5.63, 0.532, 18.686], [7.396, 0.927, 15.057], [1.453, 4.262, 17.006], [6.068, 10.367, 15.087], [5.68, 4.349, 17.968], [5.051, 6.643, 13.556], [6.492, 4.465, 16.555], [3.94, 1.016, 17.506], [6.867, 9.167, 18.814], [8.698, 1.517, 16.551], [0.506, 1.761, 14.11], [4.373, 7.522, 17.162], [4.406, 9.357, 18.879], [4.064, 3.888, 17.23], [6.412, 8.773, 14.469], [6.068, 2.871, 18.763], [4.826, 0.77, 14.365], [0.706, 0.19, 14.885]]}, "run_times": ["melt and quench of 2 cells with the learned potential PET-MAD, 64 runs (170 atoms): 2,926 to 6,431 s each on 4 vCPUs (AMD EPYC, Intel Xeon).", "r²SCAN relaxation, 128 runs (170 atoms): 110 to 1,240 s each on 16 vCPUs (AMD EPYC, Intel Xeon).", "HSE06 single point, 3 runs (170 atoms): 637 to 2,384 s each on 16 vCPUs (AMD EPYC, Intel Xeon)."]}